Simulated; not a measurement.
{"formula": "Na3La3PaS8", "space_group": "R-3m", "property": "band gap", "method": {"name": "HSE06, without phonons or spin–orbit coupling", "program": "dft", "known_error": "We have no test on such magnets, and in our tests on four magnetic dioxides of actinides HSE06 missed the measured gap by 0.3 eV on average."}, "notes": ["Spin–orbit coupling, which is left out, splits a partly filled f shell, and may change this gap markedly.", "The remaining notes are on the crystal's structure and ground state.", "Few compounds of Pa have been made, so a missing competing phase is likelier than usual.", "A partly filled 5f shell has several states in r²SCAN, and a calculation can end in one that is up to 0.1 eV per atom above the lowest, with another gap and another ranking of the magnetic orders.", "r²SCAN puts the filled 5f levels of protactinium too high and the empty ones too low, so the real gap may be much wider than r²SCAN's.", "r²SCAN+rVV10 can choose the wrong magnetic order, or give one to a crystal that really has none."], "caution": "The crystal's structure or ground state is in some doubt; see the notes after the results.", "values": {"band_gap_eV": 1.68, "gap_type": "direct", "valence_top_at": "Γ", "conduction_bottom_at": "Γ", "least_direct_gap_eV": 1.68, "band_gap_with_spin_orbit_eV": null}, "structure": {"cell": {"a": 8.401, "c": 19.48}, "sites": [["Na", "9d", 0.5, 0, 0.5], ["La", "9e", 0.5, 0, 0], ["Pa", "3a", 0, 0, 0], ["S", "6c", 0, 0, 0.2538], ["S", "18h", 0.1582, 0.8418, 0.0765]], "relaxed_in": "r²SCAN+rVV10", "starting_structure": "a calculated one from the Alexandria database"}, "ground_state": {"method": "r²SCAN+rVV10", "program": "dft", "energy_above_hull_meV_per_atom": 50, "band_gap_eV": 0.47, "band_gap_with_spin_orbit_eV": 0.35, "magnetic_order": "ferromagnetic", "kind_of_order_is_decided_in_this_method": false}, "notes_on_the_results": {"notes": ["Both edges belong to the majority spin.", "HSE06 with spin–orbit coupling isn't set up here for magnets. The change that the coupling makes in r²SCAN+rVV10 would leave a gap of 1.55 eV, but what it does to this partly filled shell there needn't hold in HSE06.", "The remaining notes are on the crystal's structure and ground state.", "The ground state's moments on protactinium are the spins alone, without the orbital moments that spin–orbit coupling brings. The real moments on protactinium, and their order, may be quite different, or they may vanish.", "The magnetic order is undecided, since the lowest states are too close to rank with confidence. The spins lie 8.1 Å or more apart and hardly couple, so they would be paramagnetic at all but the lowest temperatures.", "The gap depends on the order: in r²SCAN+rVV10 and on the same k-points, another state, with opposed spins and no net moment, has a gap that is 0.06 eV wider."]}, "run_times": {"this_property": ["HSE06 single point with band energies, 2 runs (15 atoms, 3×3×3 k-mesh, bands at 4 k-points, spin-polarised): 4.8 to 7.1 min each on 16 vCPUs (Intel Xeon).", "PBEsol+U single point, 6 runs (15 atoms, 9 k-points, spin-polarised): 16 s to 3.8 min each on 4 vCPUs (Intel Xeon), summing to 13 min.", "PBEsol+U search for the lowest filling of the orbitals (15 atoms, 9 k-points, spin-polarised, light settings): 5.3 min on 4 vCPUs (Intel Xeon).", "Together these used 4.4 vCPU-hours."]}}